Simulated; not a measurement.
{"material": "amorphous SiO₂/largely crystalline HfO₂ with an oxide layer of 75% U and 25% Al", "family": "dipole layers between amorphous silica and largely crystalline hafnia", "design": {"dopant": "U", "codopant": "Al", "share": 25}, "added_cations_1e14_per_cm2": {"Al": 1.81, "U": 5.44}, "method": "Learned potentials made this structure. NEP89 quenched the two films, and PET-MAD relaxed them, and then, with every mass set to 25 u, melted the middle of the stack at 5000 K, held it at 3200 K for 4.5 ps, cooled it to 1400 K in 9 ps and then to 100 K, and relaxed it. r²SCAN at 500 eV (PAW, Γ point, dipole correction) then relaxed it for up to 12 steps, towards 0.12 eV/Å. Atoms tagged 0 stayed where the potentials put them, and those tagged 2 moved as one body. The undoped stacks' and crystalline oxides' values were calculated beforehand in the DFT code, with the same PAW files. A threshold shift is the vacuum step of a blank, which is the same stack with a layer of HfO₂, less this stack's.", "check_against_measurements": "This method missed its check: for six elements, differences between mean shifts were 0.32 V off, where 0.25 was allowed and predicting no change gives 0.44. That supports a large change's direction, and not its size. The other quantities are unchecked. Measured with Al alone, in other stacks: +40 mV for each 10¹⁴/cm² (Suarez-Segovia et al., IEEE Electron Device Letters), and +0.12 V for 0.56 nm of its oxide (Zheng et al., IEEE Transactions on Electron Devices, 2022). No measured shift was compared for U.", "limits": "There is no silicon channel, gate metal or fixed charge, and the layer was put at the interface by hand. The potentials have no explicit long-range electrostatics. PET-MAD's energies favour large dipoles more than r²SCAN's do, so it probably exaggerates differences between layers. The slab's free faces can set its gap. The melt's height is fixed by an assumed volume for each oxide, which the added thickness mostly repeats.", "note": "This is one small glass. Its step scatters from glass to glass by 0.6 to 1.2 V, depending on the layer, so only the mean of many is a prediction. A state's shares are as the DFT code divides it among the atoms, and another division would give other shares.", "zero_of_the_shifts": "The blank only adds HfO₂ to HfO₂, which should shift nothing, yet its vacuum step lies 0.26 ± 0.05 V from that of the stack with no layer, for an unknown cause. So the zero of these shifts is unsure by about that much, and those from the blank were mostly more negative than the measured ones. This layer's mean shift is negative from the blank and positive from the stack with no layer, so the calculation doesn't show which way it moves a threshold.", "threshold_shift_of_all_cells_V": {"mean": -0.113, "standard_error": 0.063, "cells": 118, "mean_from_the_stack_with_no_layer": 0.161}, "r2SCAN": {"vacuum_step_hafnia_less_silica_eV": -2.159, "slab_gap_eV": 1.607, "highest_filled_state_shares": {"Si": 0.01, "O": 0.94, "Hf": 0.01, "U": 0.03, "Al": 0.0}, "lowest_empty_state_shares": {"Si": 0.0, "O": 0.09, "Hf": 0.0, "U": 0.91, "Al": 0.0}, "threshold_shift_V": -0.146, "largest_force_left_eV_per_angstrom": 0.099, "dopants": {"Al": {"effective_coordination_number": 4.72, "oxygen_bond_angstrom": 1.846, "share_of_its_oxygens_on_Si": 0.4, "share_of_its_oxygens_on_Hf": 0.7}, "U": {"effective_coordination_number": 5.66, "oxygen_bond_angstrom": 2.094, "share_of_its_oxygens_on_Si": 0.29, "share_of_its_oxygens_on_Hf": 0.68}}, "Si_O_Si_bridges": 38, "oxygens_on_one_Si": 20, "O_O_bonds": 0}, "structure_from_the_learned_potentials": {"cell_angstrom": [10.5, 10.5, 30.0], "elements": "Si O Si Si Si O O Si O O Si O O O O O Si O Si O O O O Si O Si Si O O O O Si O O O Si Si Si O O O Si Si Si Si O Si O O O O O O Si O O Si O O O O O O O O O Si O O Si O O Hf Hf O O O O Hf O Hf O O O O O O O Hf O O O O Hf Hf O O O Hf Hf O O Hf Hf O O O Hf O O O O O O O Hf Hf O Hf O O O O O O O O Hf O Hf O Hf Hf O O Hf O Hf O Hf O Hf Hf O O U O O O U O U Al U O O O O O O O O U O O U O O O O Al O O", "tags": "00010100000110000111010101100011010000111011011010101100001101001110101121222121112211121121222212212221221122112221221111221112121121122122111111111111111111111111111111111", "positions_angstrom": [[4.517, 4.554, 6.2], [3.075, 4.313, 6.894], [4.161, 9.939, 6.218], [5.23, 10.286, 11.277], [8.043, 7.101, 6.283], [4.338, 0.633, 10.219], [4.951, 3.144, 5.544], [3.866, 0.668, 8.698], [1.1, 3.578, 8.56], [8.564, 9.489, 8.649], [5.426, 1.963, 6.561], [6.599, 9.811, 10.499], [8.357, 10.158, 17.33], [9.339, 2.092, 8.289], [1.422, 2.11, 6.453], [8.844, 5.83, 5.687], [1.598, 0.598, 7.034], [7.053, 8.204, 21.193], [3.587, 4.099, 12.482], [7.144, 5.424, 11.818], [9.036, 8.365, 6.345], [4.777, 6.682, 11.893], [6.899, 2.22, 7.126], [8.84, 8.935, 12.866], [2.257, 0.732, 8.512], [5.66, 5.564, 11.177], [8.212, 9.848, 10.208], [7.51, 6.721, 7.781], [4.508, 1.939, 7.915], [8.569, 0.456, 6.392], [1.977, 9.993, 13.41], [0.93, 9.317, 14.497], [5.689, 4.797, 7.307], [3.139, 2.536, 12.52], [2.621, 10.382, 5.998], [6.006, 6.187, 8.08], [9.541, 4.578, 6.402], [8.461, 1.982, 6.907], [5.631, 0.715, 12.558], [5.809, 5.99, 9.633], [8.864, 0.779, 10.554], [9.264, 9.726, 7.182], [3.994, 7.803, 12.744], [5.507, 4.572, 14.906], [1.624, 3.633, 7.008], [2.602, 6.147, 17.888], [9.264, 2.04, 11.495], [5.227, 0.574, 5.746], [0.12, 1.678, 12.364], [0.638, 4.596, 6.143], [3.431, 0.001, 17.309], [5.017, 7.252, 7.359], [2.403, 7.392, 12.883], [3.97, 1.336, 16.526], [9.304, 4.631, 8.036], [4.519, 5.859, 5.209], [5.155, 7.275, 5.732], [0.322, 10.137, 7.226], [8.884, 8.756, 11.25], [4.931, 4.802, 16.393], [6.736, 7.377, 5.348], [10.223, 8.661, 13.64], [4.384, 8.617, 5.311], [4.37, 9.854, 7.857], [10.176, 7.508, 17.631], [9.674, 3.31, 10.5], [1.401, 6.082, 13.141], [8.979, 3.137, 5.886], [4.247, 9.129, 11.819], [10.008, 3.449, 8.921], [0.41, 4.728, 17.125], [7.758, 7.852, 13.507], [3.718, 2.963, 23.27], [2.123, 10.403, 18.769], [8.961, 1.552, 22.785], [3.72, 1.591, 24.745], [1.971, 4.081, 22.968], [3.895, 2.961, 21.245], [0.219, 2.966, 23.266], [8.975, 2.558, 19.229], [5.32, 1.634, 20.481], [5.597, 8.361, 18.761], [5.466, 1.552, 22.784], [3.716, 6.85, 24.716], [6.55, 5.667, 18.378], [6.166, 3.073, 14.611], [5.463, 3.249, 19.133], [1.973, 9.338, 22.956], [3.976, 4.364, 18.108], [7.191, 2.496, 21.076], [7.218, 4.411, 24.789], [0.567, 5.638, 20.237], [3.715, 4.408, 24.791], [0.221, 8.221, 23.237], [5.466, 5.559, 24.354], [8.967, 4.078, 22.974], [8.307, 7.458, 19.196], [3.724, 9.647, 24.775], [8.971, 0.296, 24.362], [2.322, 6.676, 19.947], [5.466, 4.079, 22.978], [0.22, 4.411, 24.783], [7.221, 8.217, 23.241], [7.378, 3.89, 19.488], [0.218, 6.851, 24.708], [5.464, 6.806, 22.762], [6.056, 0.483, 19.108], [9.168, 6.302, 20.666], [5.476, 9.335, 22.959], [1.97, 6.81, 22.758], [10.244, 8.029, 20.944], [1.031, 3.04, 14.655], [7.216, 1.593, 24.746], [0.222, 9.648, 24.775], [0.22, 1.592, 24.736], [0.289, 3.748, 18.881], [3.722, 8.218, 23.238], [7.216, 6.851, 24.717], [8.387, 5.842, 13.274], [3.736, 7.862, 21.054], [9.005, 4.065, 13.974], [7.282, 5.358, 20.874], [8.962, 6.807, 22.759], [7.225, 9.648, 24.78], [6.52, 9.921, 15.059], [1.392, 1.847, 18.873], [1.526, 8.376, 15.621], [1.97, 5.559, 24.347], [0.36, 0.134, 20.354], [7.216, 2.965, 23.272], [0.211, 2.852, 21.138], [6.379, 9.972, 17.411], [8.968, 5.559, 24.349], [1.759, 8.44, 19.179], [2.295, 4.018, 19.456], [5.473, 0.297, 24.363], [1.974, 1.554, 22.783], [1.176, 6.628, 16.539], [8.971, 9.336, 22.957], [1.974, 0.297, 24.36], [6.817, 7.871, 16.44], [9.246, 1.293, 20.725], [2.147, 2.241, 20.681], [9.046, 5.011, 19.006], [8.604, 1.591, 15.36], [1.764, 1.5, 13.674], [3.394, 0.661, 20.22], [4.754, 7.946, 14.152], [8.066, 4.116, 16.83], [9.731, 3.533, 15.659], [3.31, 1.338, 15.025], [9.77, 9.003, 19.078], [9.708, 0.581, 16.535], [5.677, 7.159, 20.321], [6.691, 5.699, 14.667], [7.991, 2.34, 12.456], [10.313, 6.147, 12.686], [4.271, 5.787, 19.762], [8.292, 10.391, 13.204], [1.367, 5.785, 14.744], [10.264, 2.284, 17.064], [9.142, 6.215, 15.575], [7.915, 6.21, 17.086], [4.715, 4.234, 11.307], [8.422, 10.122, 20.029], [6.988, 1.26, 14.033], [3.464, 2.676, 17.257], [5.575, 1.14, 16.512], [4.266, 4.632, 13.862], [0.324, 10.209, 17.707], [6.373, 8.167, 14.709], [0.36, 0.239, 15.136], [2.181, 4.902, 12.31]]}, "structure_after_r2SCAN": {"cell_angstrom": [10.5, 10.5, 30.0], "elements": "Si O Si Si Si O O Si O O Si O O O O O Si O Si O O O O Si O Si Si O O O O Si O O O Si Si Si O O O Si Si Si Si O Si O O O O O O Si O O Si O O O O O O O O O Si O O Si O O Hf Hf O O O O Hf O Hf O O O O O O O Hf O O O O Hf Hf O O O Hf Hf O O Hf Hf O O O Hf O O O O O O O Hf Hf O Hf O O O O O O O O Hf O Hf O Hf Hf O O Hf O Hf O Hf O Hf Hf O O U O O O U O U Al U O O O O O O O O U O O U O O O O Al O O", "tags": "00010100000110000111010101100011010000111011011010101100001101001110101121222121112211121121222212212221221122112221221111221112121121122122111111111111111111111111111111111", "positions_angstrom": [[4.517, 4.554, 6.2], [3.075, 4.313, 6.894], [4.161, 9.939, 6.218], [5.312, 10.354, 11.258], [8.043, 7.101, 6.283], [4.375, 0.66, 10.216], [4.951, 3.144, 5.544], [3.866, 0.668, 8.698], [1.1, 3.578, 8.56], [8.564, 9.489, 8.649], [5.426, 1.963, 6.561], [6.693, 9.898, 10.519], [8.601, 10.241, 17.233], [9.339, 2.092, 8.289], [1.422, 2.11, 6.453], [8.844, 5.83, 5.687], [1.598, 0.598, 7.034], [7.316, 8.319, 21.007], [3.721, 4.167, 12.384], [7.325, 5.476, 11.692], [9.036, 8.365, 6.345], [4.957, 6.69, 11.961], [6.899, 2.22, 7.126], [8.984, 9.006, 12.834], [2.257, 0.732, 8.512], [5.807, 5.608, 11.151], [8.291, 9.882, 10.193], [7.51, 6.721, 7.781], [4.508, 1.939, 7.915], [8.569, 0.456, 6.392], [2.114, 10.124, 13.294], [1.097, 9.419, 14.388], [5.689, 4.797, 7.307], [3.219, 2.613, 12.367], [2.621, 10.382, 5.998], [6.006, 6.187, 8.08], [9.541, 4.578, 6.402], [8.461, 1.982, 6.907], [5.692, 0.772, 12.567], [5.806, 6.077, 9.631], [8.979, 0.796, 10.524], [9.264, 9.726, 7.182], [4.146, 7.85, 12.724], [5.65, 4.71, 14.76], [1.624, 3.633, 7.008], [2.871, 6.291, 17.767], [9.325, 2.057, 11.465], [5.227, 0.574, 5.746], [0.191, 1.732, 12.327], [0.638, 4.596, 6.143], [3.802, 0.084, 17.086], [5.017, 7.252, 7.359], [2.541, 7.49, 12.762], [4.261, 1.473, 16.323], [9.304, 4.631, 8.036], [4.519, 5.859, 5.209], [5.155, 7.275, 5.732], [0.322, 10.137, 7.226], [9.0, 8.811, 11.225], [5.115, 4.94, 16.267], [6.736, 7.377, 5.348], [10.387, 8.725, 13.582], [4.384, 8.617, 5.311], [4.37, 9.854, 7.857], [10.354, 7.544, 17.281], [9.69, 3.346, 10.505], [1.571, 6.171, 12.99], [8.979, 3.137, 5.886], [4.4, 9.147, 11.784], [10.008, 3.449, 8.921], [0.607, 4.884, 16.942], [7.938, 7.894, 13.439], [4.012, 3.147, 23.103], [2.482, 10.57, 18.521], [9.256, 1.736, 22.618], [4.014, 1.775, 24.577], [2.265, 4.265, 22.801], [4.173, 3.099, 21.062], [0.514, 3.151, 23.098], [9.247, 2.746, 19.024], [5.608, 1.8, 20.287], [5.896, 8.51, 18.614], [5.761, 1.737, 22.617], [4.01, 7.035, 24.548], [6.859, 5.888, 18.259], [6.395, 3.259, 14.485], [5.745, 3.422, 18.97], [2.268, 9.522, 22.789], [4.234, 4.487, 17.974], [7.492, 2.642, 20.864], [7.513, 4.596, 24.621], [0.888, 5.825, 20.122], [4.009, 4.593, 24.623], [0.516, 8.405, 23.069], [5.761, 5.743, 24.187], [9.261, 4.262, 22.806], [8.686, 7.646, 19.091], [4.019, 9.831, 24.607], [9.266, 0.481, 24.195], [2.61, 6.869, 19.802], [5.761, 4.263, 22.811], [0.515, 4.596, 24.616], [7.516, 8.402, 23.073], [7.655, 4.077, 19.198], [0.512, 7.035, 24.541], [5.758, 6.99, 22.595], [6.252, 0.665, 18.858], [9.497, 6.445, 20.565], [5.77, 9.52, 22.792], [2.265, 6.995, 22.591], [10.588, 8.208, 20.834], [1.132, 3.145, 14.526], [7.51, 1.777, 24.578], [0.517, 9.833, 24.607], [0.515, 1.776, 24.568], [0.579, 3.845, 18.665], [4.017, 8.403, 23.071], [7.51, 7.036, 24.55], [8.578, 5.904, 13.132], [4.048, 8.036, 20.853], [9.131, 4.064, 13.768], [7.605, 5.506, 20.688], [9.257, 6.992, 22.592], [7.52, 9.832, 24.612], [6.652, 9.851, 15.006], [1.646, 1.934, 18.71], [1.779, 8.516, 15.495], [2.264, 5.743, 24.18], [0.555, 0.276, 20.207], [7.51, 3.149, 23.104], [0.48, 3.001, 20.95], [6.608, 10.026, 17.226], [9.262, 5.743, 24.182], [1.994, 8.624, 18.983], [2.544, 4.113, 19.258], [5.768, 0.481, 24.196], [2.269, 1.739, 22.616], [1.502, 6.739, 16.358], [9.265, 9.52, 22.79], [2.268, 0.481, 24.193], [7.164, 7.868, 16.339], [9.412, 1.564, 20.576], [2.426, 2.375, 20.515], [9.396, 5.218, 18.884], [8.717, 1.699, 15.306], [1.884, 1.621, 13.559], [3.662, 0.798, 20.018], [4.846, 8.011, 14.159], [8.267, 4.247, 16.869], [9.8, 3.701, 15.522], [3.502, 1.511, 14.878], [10.098, 9.287, 19.08], [9.889, 0.716, 16.426], [5.973, 7.238, 20.158], [6.708, 5.932, 14.428], [8.023, 2.317, 12.41], [10.489, 6.23, 12.553], [4.526, 5.905, 19.652], [8.45, 10.457, 13.214], [1.592, 5.878, 14.594], [10.47, 2.429, 16.896], [9.257, 6.089, 15.298], [8.464, 6.476, 17.133], [4.904, 4.256, 11.281], [8.624, 10.37, 19.902], [7.061, 1.297, 14.019], [3.769, 2.741, 17.172], [5.872, 1.288, 16.233], [4.326, 4.634, 13.815], [0.574, 10.375, 17.59], [6.523, 7.978, 14.636], [0.512, 0.328, 15.032], [2.347, 5.001, 12.151]]}, "run_times": ["melt and quench of 2 cells with the learned potential PET-MAD, 64 runs (173 atoms): 2,999 to 6,741 s each on 4 vCPUs (AMD EPYC, Intel Xeon).", "r²SCAN relaxation, 126 runs (173 atoms): 633 to 6,068 s each on 16 vCPUs (AMD EPYC, Intel Xeon).", "HSE06 single point, 4 runs (173 atoms): 687 to 966 s each on 16 vCPUs (AMD EPYC, Intel Xeon)."]}